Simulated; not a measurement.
{"formula": "CdZn2AsI3", "space_group": "Pm", "property": "orbital make-up of the electronic states", "method": {"name": "r²SCAN+rVV10, with Löwdin's projections of the states", "program": "our DFT code", "known_error": "In our tests on 61 crystals, our DFT code and VASP agreed within 0.05 eV on a centre and 1 point on a share nine times in ten, but another choice of orbitals often changes a share by 10 to 60% of itself, and typically moves a centre by 0.1 eV, or by 0.3 for an early metal's d and 0.7 for a metal's p."}, "notes": ["Our DFT code projects the states on free atoms' orbitals, made orthogonal by Löwdin's method, and our own script averages over energy, so counts and shares are approximate.", "A shell's centre is the mean energy of the middle 80% of its filled states, over all its element's atoms, and its marks are the means around their 10% and 90% points. Its count includes its share of the bonds, so a formally empty shell has one too.", "In our tests against measurement (in arXiv:1505.05245 and arXiv:2007.11150), r²SCAN put the d states of Zn and Cd 1.6 to 3.2 eV too high.", "Energies are from the valence-band top, and states are counted down to −17 eV. A shell may have gaps between its marks, so its centre is a mean and needn't be a level. Weight in a distant band can pull a mark far out, and the centre too.", "The shares of the highest filled and the lowest empty state are means over any states that are degenerate with them. Those within 0.3 eV can differ, since a flatter band nearby can outweigh that state.", "These states are calculated without spin–orbit coupling, which would split I 5p.", "The remaining notes are on the crystal's structure and ground state.", "The gap in r²SCAN+rVV10 is typically 20 to 30% too narrow, by our tests."], "caution": "Some of these results are doubtful; see the notes after them.", "values": {"filled_shells": {"Cd 4d": {"electrons_per_atom": 10.0, "centre_eV": -8.25, "lower_mark_eV": -8.4, "upper_mark_eV": -8.2}, "Zn 3d": {"electrons_per_atom": 10.0, "centre_eV": -6.6, "lower_mark_eV": -6.8, "upper_mark_eV": -6.3}, "As 4s": {"electrons_per_atom": 1.8, "centre_eV": -10.2, "lower_mark_eV": -10.7, "upper_mark_eV": -5.7}, "As 4p": {"electrons_per_atom": 4.6, "centre_eV": -1.7, "lower_mark_eV": -5.0, "upper_mark_eV": -0.5}, "I 5p": {"electrons_per_atom": 5.6, "centre_eV": -2.47, "lower_mark_eV": -4.5, "upper_mark_eV": -1.1}}, "shares_within_0.3_eV_of_the_valence_band_top_percent": {"As 4p": 66, "I 5p": 24, "Zn 3d": 4, "Cd 4d": 1, "the rest": 6}, "shares_within_0.3_eV_of_the_conduction_band_bottom_percent": {"As 4s": 14, "I 5p": 11, "As 4p": 5, "the rest": 70}, "shares_of_the_highest_filled_state_percent": {"As 4p": 76, "I 5p": 15, "Zn 3d": 4, "Cd 4d": 1, "the rest": 4}, "shares_of_the_lowest_empty_state_percent": {"As 4s": 16, "I 5p": 7, "As 4p": 2, "the rest": 74}}, "structure": {"cell": {"a": 7.02, "b": 4.234, "c": 7.631, "beta": 90.81}, "sites": [["Cd", "1a", 0, 0, 0], ["Zn", "1a", 0.4684, 0, 0.7325], ["Zn", "1b", 0.0285, 0.5, 0.583], ["As", "1a", 0.1323, 0, 0.6909], ["I", "1a", 0.6036, 0, 0.0533], ["I", "1b", 0.132, 0.5, 0.231], ["I", "1b", 0.6319, 0.5, 0.5566]], "relaxed_in": "r²SCAN+rVV10", "starting_structure": "a calculated one, made by putting other elements into a structure from the Materials Project or the Crystallography Open Database and relaxing it with the learned potential PET-OMat"}, "ground_state": {"method": "r²SCAN+rVV10", "program": "our DFT code", "energy_above_hull_meV_per_atom": 13, "magnetic_order": "none"}, "notes_on_the_results": {"notes": ["The rest of the states lies in shells that aren't named, such as most elements' outer s, or in no orbital, as between the atoms. At the conduction-band bottom it is so large that the named shells are a poor description. Most metals' empty p shells aren't projected on, so their neighbours' counts and shares take in part of that weight."]}, "run_times": {"this_property": ["Our DFT code, r²SCAN+rVV10 single point with density of states (7 atoms, 96 k-points, 832-point k-mesh for the density of states): 57 s on 16 vCPUs (Intel Xeon)."]}}